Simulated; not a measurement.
{"formula": "AlSb", "space_group": "F-43m", "property": "sound speeds, the Debye temperature, and rough estimates of the thermal conductivity", "method": {"name": "Christoffel's equation for sound, starting from the crystal as relaxed in PBEsol", "program": "dft", "run_in": "PBEsol", "by_quantity": ["Debye temperature, longitudinal speed of sound, transverse speed of sound: PBEsol, from the elastic constants"], "in_general": "The elastic constants, from strained cells in the ground state's own method, give the speeds and the Debye temperature. Cahill's model gives the conductivity of a glass, and Slack's formula a rough one for the crystal, with no scattering calculated and the anharmonicity guessed from Poisson's ratio. In our test on 51 measured crystals, with r²SCAN's elastic constants, Slack's was typically off by a factor of 2.6, either way. The ground state's own program gives the stresses. Our own scripts fit the elastic constants to them, and apply the published formulas."}, "values": {"longitudinal_sound_speed_of_a_polycrystal_in_km/s": 4.68, "shear_sound_speed_of_a_polycrystal_in_km/s": 2.62, "Debye_mean_of_the_sound_speeds_in_km/s": 2.9, "highest_sound_speed_in_any_direction_in_km/s": 4.94, "lowest_sound_speed_in_any_direction_in_km/s": 2.19, "acoustic_impedance_of_a_polycrystal_in_MRayl": 19.8, "Debye_temperature_from_the_elastic_constants_in_K": 280, "least_lattice_thermal_conductivity_at_300_K_by_Cahill's_model_in_W/(m_K)": 0.55, "lattice_thermal_conductivity_at_300_K_by_Slack's_formula_in_W/(m_K)": 13.0}, "structure": {"cell": {"a": 6.158}, "sites": [["Al", "4a", 0, 0, 0], ["Sb", "4c", 0.25, 0.25, 0.25]], "relaxed_in": "PBEsol", "starting_structure": "a measured one from the Crystallography Open Database"}, "notes_on_the_results": {"notes": ["Sound, from the elastic constants by the DFT code's PBEsol: in a polycrystal 4.68 km/s lengthwise and 2.62 in shear, from a bulk modulus of 53.8 GPa, a shear modulus of 29.1 GPa and a density of 4.23 g/cm³. Its acoustic impedance is 19.8 MRayl.", "The three waves' speeds in km/s are 4.37, 2.96 and 2.96 along a. Over all directions they range from 2.19 to 4.94.", "Debye temperature: 280 K, from a mean speed of 2.90 km/s, which is over the single crystal's directions and weights the slowest waves most.", "Cahill's model gives 0.55 W/(m K) at 300 K for the conductivity that its lattice would have as a glass, which is roughly the least that it could have.", "Slack's formula gives 13 W/(m K) at 300 K, for 2 atoms in the primitive cell and a Grüneisen parameter of 1.61, which is only guessed from Poisson's ratio, 0.27. No scattering of phonons was calculated."]}, "run_times": {"this_calculation": ["PBEsol relaxation in a fixed cell for the elastic constants, 2 runs (2 atoms, 7×7×7 k-mesh, 3 steps): 4 s each on 4 vCPUs (Intel Xeon)."]}}